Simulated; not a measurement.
{"formula": "K2NaYF6", "space_group": "Fm-3m", "property": "Seebeck coefficient against doping and temperature", "of": {"carriers": "electrons"}, "method": {"name": "Boltzmann equation at a constant relaxation time, on r²SCAN's bands with spin–orbit coupling", "program": "The DFT code and BoltzTraP2 26.3.1", "known_error": "In our only tests with gaps over 1 eV in r²SCAN, on three oxides and TiCoSb, whose gaps reach 2.2 eV, it fell short of all 14 measured coefficients, typically by a third."}, "notes": ["BoltzTraP2 interpolated the bands from 36 k-points that symmetry leaves distinct, and misses further points near the edges by about 3 meV.", "Each mass is that of one parabolic band with as many electrons and the same conductivity or Seebeck coefficient.", "While one sign of carrier conducts, the coefficient depends on how the relaxation time changes with energy, and not on its length. The second set of values has scattering in proportion to the density of states, which in doped crystals missed measurements by more, nearly always falling short, and sometimes had the wrong sign.", "The highest power factor is sought among the dopings of 10¹⁷ to 10²¹ per cm³ that give the coefficient the carriers' own sign, and leave the Fermi level within 0.5 eV of the gap.", "Doping only moves the Fermi level in the static crystal's bands, which is crude at 10²¹ per cm³. Phonon drag and polarons are left out, and whether the crystal can be so doped or so heated isn't calculated.", "The remaining notes are on the crystal's structure and ground state.", "The gap of a halide in r²SCAN is typically 25 to 35% too narrow, by our tests."], "caution": "Some of these results are doubtful; see the notes after them.", "values": {"net_doping_per_cm3": [1e+18, 1e+19, 1e+20, 1e+21], "seebeck_coefficient_microvolt_per_K": {"300 K": [-420, -227, -76, null], "600 K": [-509, -313, -135, null], "900 K": [-562, -365, -178, null]}, "seebeck_coefficient_with_scattering_by_density_of_states_microvolt_per_K": {"300 K": [-371, -185, -52, null], "600 K": [-462, -268, -100, null], "900 K": [-515, -319, -138, null]}, "conductivity_over_relaxation_time_1e18_per_ohm_m_s": {"300 K": [0.05, 0.49, 4.8, null], "600 K": [0.049, 0.49, 4.8, null], "900 K": [0.048, 0.48, 4.8, null]}, "fermi_level_above_the_conduction_band_bottom_eV": {"300 K": [-0.06, 0.01, 0.13, null], "600 K": [-0.18, -0.05, 0.12, null], "900 K": [-0.31, -0.13, 0.09, null]}, "conductivity_mass_in_electron_masses": {"300 K": [0.57, 0.57, 0.58, null], "600 K": [0.58, 0.58, 0.59, null], "900 K": [0.59, 0.59, 0.59, null]}, "seebeck_mass_in_electron_masses": {"300 K": [0.56, 0.56, 0.57, null], "600 K": [0.57, 0.57, 0.57, null], "900 K": [0.57, 0.57, 0.57, null]}, "highest_power_factor_over_relaxation_time_1e10_W_per_m_K2_s": {"300 K": 3.1, "600 K": 8.8, "900 K": 16}, "doping_at_that_power_factor_per_cm3": {"300 K": 4e+19, "600 K": 1e+20, "900 K": 2e+20}, "seebeck_coefficient_at_that_power_factor_microvolt_per_K": {"300 K": -129, "600 K": -130, "900 K": -135}, "gap_of_these_bands_eV": 7.33}, "structure": {"cell": {"a": 8.727}, "sites": [["K", "8c", 0.25, 0.25, 0.25], ["Na", "4a", 0, 0, 0], ["Y", "4b", 0.5, 0.5, 0.5], ["F", "24e", 0.2536, 0, 0]], "relaxed_in": "r²SCAN", "starting_structure": "a calculated one from the Materials Project"}, "ground_state": {"method": "r²SCAN", "program": "dft", "energy_above_hull_meV_per_atom": 50, "magnetic_order": "none"}, "notes_on_the_results": {"notes": ["The bands have a gap of 7.33 eV, against a gap of 7.34 eV without spin–orbit coupling.", "Within 0.3 eV of their bottom, the conduction bands have minima at Γ (one valley).", "A null Seebeck coefficient at one doping is where the Fermi level would lie over 0.5 eV beyond the gap, which wasn't calculated."]}, "run_times": {"this_property": ["r²SCAN+SOC single point with band energies, 2 runs (10 atoms, 4×4×4 k-mesh): 15 s (bands at 10 k-points) and 17 s (bands at 16 k-points) on 4 vCPUs (Intel Xeon).", "r²SCAN+SOC single point with band energies (10 atoms, 4×4×4 k-mesh, bands at 38 k-points): 12 s on 16 vCPUs (Intel Xeon).", "BoltzTraP2, band interpolation and Boltzmann transport (10 atoms, 16 bands, 36 irreducible k-points): 9 s on 4 vCPUs (Intel Xeon).", "BoltzTraP2, band interpolation and search for valleys (10 atoms, 16 bands, 36 irreducible k-points): 3 s on 4 vCPUs (Intel Xeon).", "Together these used 6.1 vCPU-minutes."]}}